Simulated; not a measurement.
{"formula": "CaBi2O4", "space_group": "C2/c", "property": "point defect", "of": {"defect": "Ni on Ca's site", "site": ["Ca", "8f", 0.2066, 0.2129, 0.3365]}, "method": {"name": "r²SCAN supercell at one k-point, searched from several starting structures in PBEsol, relaxed in VASP, given its energies by single points in our DFT code, corrected for its size, and set against HSE06's band edges", "program": "VASP 6.6.1 for the supercells' structures, with our DFT code for their energies, our DFT code for the band edges and the permittivity, and pydefect 0.10.1 for the correction", "known_error": "Twenty-nine levels of Ti to Cu, nearly all in tetrahedral semiconductors, were 0.2 eV from measured ones on average, but both in gaps of over 3.5 eV were 0.8 too high; formation energies were 0.5 eV off for Schottky and Frenkel pairs, nearly all in halides, and a like calculation of neutral oxygen vacancies was 0.8 eV off. All those tests but the oxygen vacancies' had VASP's energies for the supercells, and not our DFT code's. The cells weren't relaxed again in our DFT code, which would usually change the energies only slightly. A capture's relaxation and emission peak are more sensitive to that."}, "notes": ["Where Ni has a partly filled d or f shell, its levels are less sure, since r²SCAN misplaces such a shell.", "The remaining notes are on the crystal's structure and ground state.", "With spin–orbit coupling a gap in r²SCAN is usually too narrow, so it needn't be nearer the real one than the gap without."], "caution": "The crystal's structure or ground state is in some doubt; see the notes after the results.", "values": {"host_band_gap_eV": 3.67, "stable_charges": [2, 1, 0], "transition_levels": [{"charges": "+2/+1", "above_valence_band_eV": 0.51, "below_conduction_band_eV": 3.16}, {"charges": "+1/0", "above_valence_band_eV": 1.34, "below_conduction_band_eV": 2.33}], "formation_energy_with_fermi_level_at_valence_band_top_eV": {"+2": -1.14, "+1": -0.63, "0": 0.7, "-1": 4.53, "-2": 8.75}, "formation_energy_with_fermi_level_in_mid_gap_eV": 0.7, "growth_for_these_energies": {"favours_the_defect": "most", "chemical_potentials_from_elements_at_0_K_eV": {"Ni": -0.2, "Ca": -4.57}, "in_equilibrium_with": ["solid Bi₂O₃ from the Materials Project", "solid NiO from the Materials Project"]}, "unpaired_electrons": {"+2": 0, "+1": 1, "0": 2}, "capture_of_a_carrier": {"charge_before": 1, "captures": "electron", "zero_phonon_line_eV": 2.33, "relaxation_energy_eV": 0.86, "mean_phonon_energy_meV": 59, "huang_rhys_factor": 14.5, "classical_barrier_to_nonradiative_capture_eV": 0.63, "emission_peak_if_radiative_eV": 1.47, "emission_width_at_300_K_eV": 0.59}}, "structure": {"cell": {"a": 16.814, "b": 11.64, "c": 12.342, "beta": 125.02}, "sites": [["Ca", "8f", 0.0469, 0.1007, 0.4188], ["Ca", "8f", 0.2066, 0.2129, 0.3365], ["Bi", "8f", 0.0624, 0.4065, 0.4395], ["Bi", "8f", 0.0844, 0.26, 0.9888], ["Bi", "8f", 0.1472, 0.0976, 0.7683], ["Bi", "8f", 0.1911, 0.4618, 0.7844], ["O", "8f", 0.004, 0.1069, 0.9242], ["O", "8f", 0.0597, 0.3657, 0.6054], ["O", "8f", 0.0644, 0.2834, 0.1392], ["O", "8f", 0.1019, 0.062, 0.2844], ["O", "8f", 0.1452, 0.2722, 0.4532], ["O", "8f", 0.1873, 0.0826, 0.6356], ["O", "8f", 0.2002, 0.4899, 0.6216], ["O", "8f", 0.2239, 0.1844, 0.1595]], "relaxed_in": "r²SCAN", "starting_structure": "a calculated one from the Materials Project"}, "ground_state": {"method": "r²SCAN", "program": "our DFT code", "energy_above_hull_meV_per_atom": 0, "magnetic_order": "none"}, "notes_on_the_results": {"notes": ["Charges from +2 to −2 were calculated, in a supercell of 56 atoms whose images lie 10.2 Å apart. There, at one mean-value k-point, away from Γ, VASP relaxed 26 defect structures with PBEsol, and then, with r²SCAN, the best at each charge that the defect held. A relaxation stops, often at its first step in the second functional, once it is predicted to gain under 4 meV more in the first or 8 meV in the second, and that gain is counted. One that runs out of steps may have up to 50 meV left. The size correction (after Kumagai and Oba) uses a static permittivity of 8 to 23 by axis. Of two sites it is on the one that is lowest at a charge of 0, by 0.28 eV in PBEsol. Its other charges were started only there, and on another site its levels may differ.", "Aligned by the mean electrostatic potential, HSE06's valence-band top lies 0.49 eV below r²SCAN's, and its conduction-band bottom 0.18 eV above r²SCAN's, whose gap is 2.99 eV with the supercell's settings. These values leave out spin–orbit coupling, which narrows the ground state's gap by 0.12 eV. Unless it is said below, a deep level stays put while those edges move, so its depth changes by that edge's shift.", "The formation energies and levels are from single points in our DFT code with r²SCAN, at the same k-point, on the structures that VASP relaxed: the perfect cell's and the defect's at charges of +2, +1, 0, −1 and −2. The elements' energies are our DFT code's too, as the chemical potentials are. The structures, the spins, the orbitals that decide which states count and the relaxation that follows a capture are VASP's. So are r²SCAN's own gap and band edges above, and the energy by which the perfect crystal traps a carrier, which therefore compares only roughly with the energies here.", "No negative state was found to be stable in the gap (though the crossing (0/−1) lies only 0.15 eV inside the conduction band).", "At a charge of 0, with two unpaired electrons and 86% of the atoms' spin on one Ni, it has 5 O at 2.01 to 2.10 Å, where Ca had 6 O at 2.30 to 2.71 Å (of which 1 O is now 3.36 Å away), and lies 0.3 Å off the site. At a charge of +1, with one unpaired electron and 78% of the atoms' spin on one Ni, it has 5 O at 1.89 to 2.02 Å, where Ca had 6 O at 2.30 to 2.71 Å (of which 1 O is now 3.47 Å away), and lies 0.4 Å off the site, and 2 O atoms have moved 0.7 Å towards the defect's site. At a charge of +2, it has 5 O at 1.83 to 1.90 Å, where Ca had 6 O at 2.30 to 2.71 Å (of which 1 O is now 3.47 Å away), and lies 0.4 Å off the site, and 3 O atoms have moved 0.6 to 0.8 Å off their sites.", "At a charge of +1 the defect can capture an electron from the conduction-band bottom, which frees 2.33 eV. The atoms then move, by 2.9 amu^½ Å in mass-weighted distance, and give 0.86 eV to phonons, so the emission peaks at 1.47 eV. Of that relaxation, 0.28 eV is the correction for the cell's size, mostly for the ions' polarisation beyond it. The motion and its forces are only those within the cell. By the forces that set off that motion, the phonons' mean energy is 59 meV, and so the Huang–Rhys factor is 15. That makes the band 0.53 eV wide at half its height in the cold, and 0.59 eV at 300 K. The two states' parabolas cross 0.63 eV up, which is the classical barrier to capture without light. Any error in HSE06's gap passes into these energies. Stiff modes rule the phonons' mean energy, so the Huang–Rhys factor is a lower bound. This isn't the light of a transition within Ni's own d or f shells, which wasn't calculated. In our tests in GaN, this method's emission peaks were 0.15 to 0.9 eV too low.", "O₂ is taken as no richer than at 1000 K and 1 bar, and all else is at 0 K. With the Fermi level less than 0.63 eV above the valence-band top its energy is below zero, so it would form until it had pushed the Fermi level back.", "By this method, the last hole at a charge of +2 is bound hardly more deeply, if at all, than one that traps itself in the perfect crystal, which gains 0.61 eV with its self-interaction avoided. So it may belong or pass to the host, and that charge may not be stable. An electron that might trap itself beside it wasn't sought. Places off the site weren't searched at a charge of 0, and so small an ion may lie lower at one. Only the nearest neighbours are listed, so longer bonds may be left out. In such a compound of Bi, HSE06's gap may be too wide as well as too narrow, and the levels' depths err with it. The edges' error also passes into the formation energies of charged states, and of those with a shallow or localised carrier.", "The remaining notes are on the crystal's structure and ground state.", "Learned potentials relaxed some other structures of this formula and put them higher, and DFT didn't calculate them, so one may still be lower.", "The ground state's band edges weren't searched for again with spin–orbit coupling, so its gap with that may be too wide.", "Without spin–orbit coupling, a wide gap in r²SCAN of an oxide of Bi is typically within about 10% of the measured edge of absorption."]}, "run_times": {"this_property": ["Our DFT code, r²SCAN single point (56 atoms, 12 k-points): 10 s on 16 vCPUs (AMD EPYC).", "Our DFT code, r²SCAN single point, 6 runs (56 atoms, 1 k-point): from 14 s to 2.4 min (spin-polarised, charged cell) on 4 vCPUs (Intel Xeon), summing to 7.4 min.", "Our DFT code, HSE06 single point with band energies (56 atoms, 9 k-points, bands at 1 k-point): 4.9 min on 32 vCPUs (AMD EPYC).", "Our DFT code, r²SCAN single point with band energies (56 atoms, 3×3×3 k-mesh, bands at 4 k-points): 23 s on 16 vCPUs (AMD EPYC).", "Our DFT code, r²SCAN DFPT Γ-point phonons, permittivity and Born charges with their ground state (56 atoms, 12 k-points, further k-points of its own for the field's response): 6.2 min on 16 vCPUs (AMD EPYC).", "pydefect, finite-size charge corrections, 30 runs: 1 to 3 s each on 4 vCPUs, summing to 64 s.", "Its runs, timed or not, include those on the perfect crystal, and any on an element, but not those behind its hull of competing phases."]}}